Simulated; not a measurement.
{"series": "ZrO2 with 4 Al on cation sites, 2 X on cation sites and 2 anion vacancies, in a cell of 32 formula units, stress-free", "what_changes": "the element X", "about": "These values are gathered from the members' own records, and the series may have further members that aren't given here. A pair of members is compared in the methods that have both. The methods disagree on it if two put it in opposite orders, each by more than any stated margin, and it's otherwise too close to tell if one is within that margin. Signs are counted likewise. A percentage is null where the mean size is within the margin. Agreement between methods doesn't show that they're right.", "quantities": [{"quantity": "the monoclinic (P2₁/c) phase's energy over the polar phase's, in meV per formula unit", "methods_and_checks": ["DFT, from structures that the learned potential PET-MAD proposed. Each semilocal functional has its own relaxations, and any other method is a single point on those of r²SCAN+rVV10. The nearest checks against measurements follow, for r²SCAN+rVV10. The tetragonal phase's energy over the monoclinic's at 0 K, against the heats of that change in hot HfO2 and ZrO2: 28% too high on 2 values (mark 30%); the change is 98% off. This missed our marks. Whether the dopants with which one lab found a high remanent polarisation (Y, La, Sr, Ba, Nd, Sm and Er) favour polar over monoclinic HfO2, at 6.25%, more than those with a low one (Al, Ga, In, Mg, Co and Ni): 42 of 42 pairs go the right way. This met our marks. The order within either group wasn't tested. Which way HfO2's phases move with more Y, Sr, Ba, Mg or Ce, against experiment: 5 of 6 go the right way. This met our marks. The wrong one is Mg's."], "members": [{"member": "Si", "note": "The polar phase isn't kept in LDA. Its own record lists a doubt. The cell that is listed as the polar phase is strongly distorted, and lies 33% of the way to the tetragonal phase.", "r²SCAN": -102.3, "PBEsol": -96.4, "HSE06": -108.9}, {"member": "Ge", "note": "Its own record lists a doubt. The cell that is listed as the polar phase is strongly distorted, and lies 25% of the way to the monoclinic phase.", "r²SCAN": -84.5, "PBEsol": -85.4, "LDA": -79.8, "HSE06": -97.6}, {"member": "Ti", "r²SCAN+rVV10": -41.6, "r²SCAN": -54.0, "PBEsol": -58.6, "LDA": -48.8, "HSE06": -68.5}]}, {"quantity": "the tetragonal (P4₂/nmc) phase's energy over the polar phase's, in meV per formula unit", "methods_and_checks": ["DFT, from structures that the learned potential PET-MAD proposed. Each semilocal functional has its own relaxations, and any other method is a single point on those of r²SCAN+rVV10. The nearest checks against measurements follow, for r²SCAN+rVV10. The tetragonal phase's energy over the monoclinic's at 0 K, against the heats of that change in hot HfO2 and ZrO2: 28% too high on 2 values (mark 30%); the change is 98% off. This missed our marks. Whether the dopants with which one lab found a high remanent polarisation (Y, La, Sr, Ba, Nd, Sm and Er) favour polar over monoclinic HfO2, at 6.25%, more than those with a low one (Al, Ga, In, Mg, Co and Ni): 42 of 42 pairs go the right way. This met our marks. The order within either group wasn't tested. Which way HfO2's phases move with more Y, Sr, Ba, Mg or Ce, against experiment: 5 of 6 go the right way. This met our marks. The wrong one is Mg's."], "members": [{"member": "Si", "note": "The polar phase isn't kept in LDA. Its own record lists a doubt. The cell that is listed as the polar phase is strongly distorted, and lies 33% of the way to the tetragonal phase.", "r²SCAN": -121.3, "PBEsol": -118.3, "HSE06": -120.6}, {"member": "Ge", "note": "Its own record lists a doubt. The cell that is listed as the polar phase is strongly distorted, and lies 25% of the way to the monoclinic phase. The cell that is listed as tetragonal is so only on average. It has distorted with the cell's own period, and only 46% of the Hf and Zr that could have eight bonds keep them. An undistorted tetragonal phase would lie higher.", "r²SCAN": -106.3, "PBEsol": -103.2, "LDA": -119.4, "HSE06": -106.1}, {"member": "Ti", "r²SCAN+rVV10": -49.8, "r²SCAN": -49.3, "PBEsol": -47.3, "LDA": -56.8, "HSE06": -48.8}]}, {"quantity": "the polar phase's gap, in eV", "methods_and_checks": ["DFT, from structures that the learned potential PET-MAD proposed. Each semilocal functional has its own relaxations, and any other method is a single point on those of r²SCAN+rVV10. The gap counts a defect's level. The nearest checks against measurements follow. The HSE06 gap, against a film of Hf0.5Zr0.5O2: 6% too high on 1 value (mark 10%). This met our marks."], "members": [{"member": "Si", "note": "The polar phase isn't kept in LDA. Its own record lists a doubt. The cell that is listed as the polar phase is strongly distorted, and lies 33% of the way to the tetragonal phase.", "r²SCAN+rVV10": 3.87, "r²SCAN": 3.88, "PBEsol": 3.4, "HSE06": 4.97}, {"member": "Ge", "note": "Its own record lists a doubt. The cell that is listed as the polar phase is strongly distorted, and lies 25% of the way to the monoclinic phase.", "r²SCAN+rVV10": 4.15, "r²SCAN": 4.16, "PBEsol": 3.62, "LDA": 3.65, "HSE06": 5.24}, {"member": "Ti", "r²SCAN+rVV10": 3.21, "r²SCAN": 3.26, "PBEsol": 2.83, "LDA": 2.8, "HSE06": 4.46}], "agreement": {"margin": 0.03, "all methods": {"on_each_member's_sign": {"agree": 3, "disagree": 0}, "on_each_pair's_order": {"agree": 3, "disagree": 0}}, "r²SCAN against r²SCAN+rVV10": {"on_each_member's_sign": {"agree": 3, "disagree": 0}, "on_each_pair's_order": {"agree": 3, "disagree": 0}, "mean_difference": 0.0233, "mean_absolute_difference_as_percent_of_the_mean_size": 0.6, "mean_absolute_difference_in_changes_between_members_as_percent_of_their_mean_size": 4.3}, "PBEsol against r²SCAN+rVV10": {"on_each_member's_sign": {"agree": 3, "disagree": 0}, "on_each_pair's_order": {"agree": 3, "disagree": 0}, "mean_difference": -0.46, "mean_absolute_difference_as_percent_of_the_mean_size": 12.3, "mean_absolute_difference_in_changes_between_members_as_percent_of_their_mean_size": 16.0}, "HSE06 against r²SCAN+rVV10": {"on_each_member's_sign": {"agree": 3, "disagree": 0}, "on_each_pair's_order": {"agree": 3, "disagree": 0}, "mean_difference": 1.15, "mean_absolute_difference_as_percent_of_the_mean_size": 30.6, "mean_absolute_difference_in_changes_between_members_as_percent_of_their_mean_size": 17.0}, "LDA against r²SCAN+rVV10": {"on_each_member's_sign": {"agree": 2, "disagree": 0}, "on_each_pair's_order": {"agree": 1, "disagree": 0}, "mean_difference": -0.455, "mean_absolute_difference_as_percent_of_the_mean_size": 12.4, "mean_absolute_difference_in_changes_between_members_as_percent_of_their_mean_size": 9.6}}}]}